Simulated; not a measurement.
{"formula": "CaEu2AsCl3", "space_group": "P4/mmm", "property": "Mössbauer parameters", "of": {"nucleus": "151Eu"}, "method": {"name": "r²SCAN+rVV10", "program": "dft", "known_error": "In our tests its isomer shifts missed 26 measured ones by 1.3 mm/s on average, of a range of 14."}, "notes": ["The parameters are for atoms at rest. Velocities are for the γ ray of 21.54 keV. The coupling is eQVzz, for the ground level's tabulated quadrupole moment Q of +903 mb (Stone, IAEA, INDC(NDS)-0833, 2021).", "The isomer shift is against EuF₃, from the density at the nucleus by a straight line that is fitted to the measured shifts of 26 sites. It spreads the shifts of Eu(II) about half as widely again as they are measured. For Eu(III) it has held only in oxides and a fluoride. Beside Cl and Br, r²SCAN left that ion partly divalent, and its shift 4 mm/s too low. We haven't compared this nucleus's calculated couplings with measured ones.", "Spin–orbit coupling is left out, which can move the gradients at and beside Eu. In our tests it moved some heavy elements' by next to nothing, and Bi's in Bi₂Se₃ by over half.", "The gradients are those of the magnetic state, whose order, uneven filling of the orbitals or slight distortion can give a site a gradient or an asymmetry that the structure's symmetry forbids.", "In a metal, Eu that is really trivalent or of intermediate valence can come out too nearly divalent, with a shift that is several mm/s too low.", "The remaining notes are on the crystal's structure and ground state.", "r²SCAN can make the volume of a compound of divalent Eu 5% too small."], "caution": "The crystal's structure or ground state is in some doubt; see the notes after the results.", "structure": {"cell": {"a": 5.888, "c": 5.803}, "sites": [["Ca", "1a", 0, 0, 0], ["Eu", "2e", 0, 0.5, 0.5], ["As", "1b", 0, 0, 0.5], ["Cl", "1d", 0.5, 0.5, 0.5], ["Cl", "2f", 0, 0.5, 0]], "relaxed_in": "r²SCAN+rVV10", "starting_structure": "a calculated one from the Open Quantum Materials Database"}, "values": {"sites": {"Eu": {"isomer_shift_mm_per_s": -11.6, "quadrupole_coupling_mm_per_s": -25.41, "Vzz_1e21_V_per_m2": -20.2, "asymmetry": 0.16, "Vzz_axis": "at right angles to c (towards a neighbouring As)"}}}, "ground_state": {"method": "r²SCAN+rVV10", "program": "dft", "energy_above_hull_meV_per_atom": 28, "magnetic_order": "ferromagnetic", "kind_of_order_is_decided_in_this_method": false}, "notes_on_the_results": {"notes": ["No hyperfine field is given, since in our tests at Eu and Gd its contact part was 3 to 8 times the whole measured field.", "The remaining notes are on the crystal's structure and ground state.", "The magnetic order is undecided, since the lowest states are too close to rank with confidence.", "r²SCAN puts europium's filled 4f states too high, which often closes a gap, and then makes its magnetic order unreliable. In that functional the crystal's electrons nearly fill whole bands, so the real one may well be a semiconductor.", "r²SCAN+rVV10 can choose the wrong magnetic order in a metal."]}, "run_times": {"this_property": ["r²SCAN+rVV10 single point with electric field gradients, 2 runs (7 atoms, spin-polarised): 53 s (2,016 k-points) and 69 s (896 k-points) on 16 vCPUs (Intel Xeon)."]}}